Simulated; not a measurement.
{"property": "formation energy and charge levels of a defect in a 2D semiconductor or insulator", "host": "monolayer MoSi₂N₄ (MoSi₂N₄ type (α₁))", "formula": "MoSi2N4", "defect": "Si on an outer site of N", "symbol": "Si_N", "series": ["Atoms on an outer site of N, in monolayer MoSi₂N₄, with what is put in changing", "Monolayers with Si on the site of an anion, with the host changing"], "method": "Plane-wave PAW DFT in our DFT code, on a free-standing monolayer that repeats only in its plane, with no symmetry and no vibrations. r²SCAN+rVV10 made 71 rough relaxations in a cell of 112 sites at one k-point, from different sites, remade bonds, random moves and net spins, and from the lowest neutral shapes among 120 relaxations in the learned potential PET-MAD and in another. r²SCAN+rVV10 relaxed the lowest few at each charge in the main cell of 252 sites at Γ, and HSE06, which has no dispersion here, relaxed the lowest few of those, and each charge's shape at the next. r²SCAN+rVV10 also tried HSE06's lowest. rev-vdW-DF2 relaxed only r²SCAN+rVV10's lowest, or failing that HSE06's. Each of these three functionals has its own lattice, which is held. Forces were brought under 0.025 eV/Å. The charges from −2 to +2 were tried. The screened hybrid is a single point on HSE06's structure. It is r²SCAN with a share of exact exchange that follows the sheet's calculated screening, from 10% at short range to 100% at long range. Spin–orbit coupling is only in the values that name it, which are single points with any moment along the normal. Each listed charge's lowest state in the main cell was tested by our DFT code's search for lower electronic states. A charged cell is corrected to a lone defect by our own form of the dielectric-slab correction (after Komsa and others, Phys. Rev. X 4, 031044), with r²SCAN+rVV10's static polarisabilities and the far atoms' potentials.", "lab_check_and_known_error": "This kind missed its lab check for levels, sites and ionisation energies, and passed it for the type of doping. The levels were measured by tunnelling in Mo and W dichalcogenides on substrates, while these sheets are free, and are themselves uncertain by 0.1 to 0.35 eV. With spin–orbit shifts added, HSE06's one-electron levels missed 21 measured depths by 0.30 eV on average (14% of the gap, against a mark of 10%), mostly by being shallower, and ordered 87% of clearly different pairs rightly. Its charge transition levels missed 12 by 0.29 eV (15%), the screened hybrid's by 0.27 (14%), and both ordered only 55% rightly. HSE06 had the measured type of doping in 24 of 26 cases, and the site, shape or spin in 10 of 14, some of them measured on thicker crystals, and two hosts' ionisation energies missed by 3% on average. Before doubtful measurements were set aside those were 25 of 29, 10 of 15 and, for three hosts, 6%. No formation energy was checked against a measurement. In r²SCAN+rVV10, and mostly in Mo and W dichalcogenides, a cell about twice as large moved formation energies and levels by 0.02 eV on average (under 1% of the mean energy or gap), though a shallow carrier's can move by 0.2. In that functional VASP repeated 49 formation energies to 0.02 eV on average (0.7% of their mean size), and 99 levels to under 0.01 eV (0.3% of the gap). In 59 cases from across this kind, a search with three times the starts found an HSE06 state that was over 0.1 eV lower (4% of a typical gap) at 10 of 195 charges, by up to 0.85 eV, though at none in a Mo or W dichalcogenide.", "definitions": "A defect counts as named while its guests stay near their sites and no other atom leaves its own by most of a bond. Other defects of the same atoms, such as swaps, weren't searched in full. Charge transition levels are thermodynamic, between the lowest shapes and spins found at each charge, and include the weakly screened energy of charging a sheet in vacuum. Of the band gaps, only the screened hybrid's and G₀W₀'s have that energy too, so a level just beyond another method's edge (a negative depth) can be inside a free sheet's gap. The screened hybrid's depths can be a few tenths of an eV too large, as its gap is mostly wider than G₀W₀'s and lacks spin–orbit coupling. A substrate or a dielectric would narrow the gap, and make donors and acceptors shallower. A carrier spreads over the cell if its mean weight on the outer half of the atoms is over 60% of that on all. A charge that is only such a carrier isn't counted, and a method that doesn't hold a charge has no value for its levels. A defect that is positive at mid-gap acts as a donor, and one that is negative as an acceptor, while a neutral one may still be a deep trap. There two charges are given where a level lies within 0.1 eV, and a neutral defect's spread carrier counts as given up. The screening length is 2π times the in-plane polarisability. One-electron levels are Kohn–Sham eigenvalues above that method's valence band, aligned by the far atoms with no charge correction. They're among the ten bands on either side of the last filled one, less those that spread over the cell. Without spin or spin–orbit coupling each holds two electrons. HSE06's solid reservoirs have r²SCAN+rVV10's cells, which are scaled to its own minimum unless they hold layers, chains or molecules. In a limit that is rich in one of the host's elements, the monolayer sets the other's, and no further compound is considered. A method in which the monolayer is unstable against its elements has no such limits. Heights count from the bent sheet, and nearest atoms are in Å from the defect's middle, with z along the normal. Moments are Hirshfeld's. A small v is a vacancy.", "notes": ["At the charge +2, r²SCAN+rVV10 didn't hold a further hole at the defect.", "In r²SCAN+rVV10 the level to the charge +1 lies well inside the valence band, and isn't listed.", "At the charge -2, r²SCAN+rVV10 didn't hold a further electron at the defect."], "host_values": {"lattice_constants_Å": {"HSE06": [2.883], "r²SCAN+rVV10": [2.89], "rev-vdW-DF2": [2.903]}, "bonds_in_HSE06_Å": {"Si–N": [1.73, 1.74], "Mo–N": [2.07]}, "band_gap_eV": {"HSE06": 2.28, "screened hybrid": 2.85, "r²SCAN+rVV10": 1.9, "rev-vdW-DF2": 1.77, "r²SCAN+rVV10 with spin–orbit coupling": 1.9, "G₀W₀ from r²SCAN, on HSE06's structure": 2.65}, "valence_band_from_the_vacuum_eV": {"HSE06": -5.79, "screened hybrid": -6.03, "r²SCAN+rVV10": -5.47, "rev-vdW-DF2": -5.58, "r²SCAN+rVV10 with spin–orbit coupling": -5.47}, "static_screening_length_in_r²SCAN+rVV10_Å": 49.4, "formation_energy_eV_per_formula_unit": {"HSE06": -7.01, "r²SCAN+rVV10": -7.9, "rev-vdW-DF2": -7.17}}, "formation_energy_when_neutral_eV": {"caution": "Some of these results are doubtful; see the notes after them.", "from diamond-structure Si and N₂ gas": {"HSE06": 5.73, "r²SCAN+rVV10": 5.64, "rev-vdW-DF2": 5.03}, "notes_on_the_results": {"caution": ["A carrier spreads over the cell, so this value depends on the cell's size. In r²SCAN+rVV10 it moves by +0.12 eV from Γ to the zone's boundary."]}}, "charge_with_the_Fermi_level_at_mid_gap": {"HSE06": "-1", "screened hybrid": "-1", "r²SCAN+rVV10": "-1", "rev-vdW-DF2": "-1"}, "charges_stable_within_the_gap": {"HSE06": [0, -1], "screened hybrid": [0, -1]}, "charge_transition_levels": [{"transition": "(0/-1)", "caution": "Some of these results are doubtful; see the notes after them.", "from_the_vacuum_eV": {"HSE06": -5.36, "screened hybrid": -5.28, "r²SCAN+rVV10": -5.1, "rev-vdW-DF2": -5.21, "r²SCAN+rVV10 with spin–orbit coupling": -5.1}, "above_the_valence_band_eV": {"HSE06": 0.44, "screened hybrid": 0.74, "r²SCAN+rVV10": 0.37, "rev-vdW-DF2": 0.37, "r²SCAN+rVV10 with spin–orbit coupling": 0.37}, "below_the_conduction_band_eV": {"HSE06": 1.84, "screened hybrid": 2.11, "r²SCAN+rVV10": 1.53, "rev-vdW-DF2": 1.4, "r²SCAN+rVV10 with spin–orbit coupling": 1.53}, "notes_on_the_results": {"caution": ["A carrier spreads over the cell, so this is a shallow, band-like level whose depth is mostly set by the cell's size, above all in the screened hybrid. In r²SCAN+rVV10 it moves by -0.13 eV from Γ to the zone's boundary."]}}], "agreement_of_the_methods": "HSE06, r²SCAN+rVV10 and rev-vdW-DF2 agree on the sign of the formation energy from the elements, and span 0.70 eV, or 12% of the largest. HSE06, screened hybrid, r²SCAN+rVV10 and rev-vdW-DF2 agree on its charge at mid-gap. From the vacuum, the 4 functionals' (0/-1) levels span 0.26 eV, or 11% of HSE06's gap.", "states": [{"charge": 0, "method": "HSE06", "net_spin_μB": 1, "structure": "One Si lies 1.08 Å outwards from a site of N, with 3 Si at 2.25 Å.", "Bader_charges_e": ["Si +0.87"], "holes_spread_over_the_cell": 1, "one_electron_levels_in_the_gap_eV": {"HSE06": [], "r²SCAN+rVV10 with spin–orbit coupling": []}, "nearest_atoms": ["Si 0.00 0.00 4.59", "Si 0.00 -1.69 3.10", "Si 1.46 0.84 3.10", "Si -1.46 0.84 3.10", "N -1.44 0.83 1.31", "N 0.00 -1.66 1.31", "N 1.44 0.83 1.31", "N 1.48 2.58 3.47", "N -1.49 -2.57 3.47", "N -1.48 2.58 3.47", "N 1.49 -2.57 3.47", "N 2.97 -0.01 3.47", "N -2.97 0.00 3.47"]}, {"charge": -1, "method": "HSE06", "net_spin_μB": 0, "structure": "One Si lies 1.08 Å outwards from a site of N, with 3 Si at 2.25 Å.", "Bader_charges_e": ["Si +0.83"], "one_electron_levels_in_the_gap_eV": {"HSE06": [], "r²SCAN+rVV10 with spin–orbit coupling": []}, "charge_correction_eV": 1.15, "nearest_atoms": ["Si 0.00 0.00 4.58", "Si -1.47 0.85 3.10", "Si 0.00 -1.69 3.10", "Si 1.47 0.85 3.10", "N -1.44 0.83 1.31", "N 0.00 -1.66 1.31", "N 1.44 0.83 1.31", "N 2.97 -0.01 3.48", "N -1.49 -2.57 3.48", "N -1.48 2.58 3.48", "N 1.49 -2.57 3.48", "N 1.48 2.58 3.48", "N -2.97 -0.01 3.48"]}], "run_times": ["r²SCAN+rVV10 single point in our DFT code (112 atoms): 21 s on 4 vCPUs (AMD EPYC).", "r²SCAN+rVV10 rough relaxations of the search, up to eight in turn, in our DFT code, 14 runs (112 atoms): 69 to 7,711 s each on 4 vCPUs (AMD EPYC, Intel Xeon).", "relaxations with a learned potential, and not DFT (112 atoms): 10 s on one shared H100.", "relaxations with the learned potential PET-MAD, and not DFT (112 atoms): 309 s on 16 vCPUs (AMD EPYC).", "r²SCAN+rVV10 single point in our DFT code, 4 runs (252 atoms): 46 to 92 s each on 16 vCPUs (AMD EPYC).", "r²SCAN+rVV10 relaxation in our DFT code, 8 runs (252 atoms): 93 to 482 s each on 16 vCPUs (AMD EPYC, AMD EPYC 9755, Intel Xeon).", "HSE06 single point in our DFT code (252 atoms): 15 s on one H200.", "HSE06 relaxation in our DFT code, 2 runs (252 atoms): 13 to 18 s each on one H200.", "HSE06 search for a lower electronic state in our DFT code, 2 runs (252 atoms): 49 to 59 s each on one H200.", "r²SCAN+rVV10 search for a lower electronic state in our DFT code, 2 runs (252 atoms): 245 to 265 s each on 16 vCPUs (AMD EPYC).", "screened hybrid single point in our DFT code (252 atoms): 31 s on one H200.", "screened hybrid single point with a search for a lower electronic state in our DFT code, 2 runs (252 atoms): 49 to 125 s each on one H200.", "rev-vdW-DF2 single point in our DFT code (252 atoms): 52 s on 16 vCPUs (AMD EPYC).", "rev-vdW-DF2 relaxation with a search for a lower electronic state in our DFT code, 2 runs (252 atoms): 89 to 360 s each on 16 vCPUs (AMD EPYC, Intel Xeon).", "r²SCAN+rVV10 spin–orbit single point in our DFT code (252 atoms): 25 s on one H200.", "r²SCAN+rVV10 spin–orbit single point with a search for a lower electronic state in our DFT code, 2 runs (252 atoms): 21 to 44 s each on one H200."]}